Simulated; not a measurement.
{"formula": "C9H18S2Te", "space_group": "P2_1", "property": "refractive index and optical absorption", "method": {"name": "r²SCAN+rVV10 by independent particles, moved to HSE06's gap, without excitons, local fields, phonons or spin–orbit coupling", "program": "dft", "known_error": "In our tests on three crystals of molecules or rare-gas atoms the refractive index was 6 to 9% too high, partly because their relaxed cells are denser than the measured ones."}, "notes": ["If p, d or f levels of Te form a band edge, spin–orbit coupling mixes them, which can brighten a weak or forbidden transition, though not one that parity forbids, and can shrink the spread between polarisations.", "The onsets rest on HSE06's gap, which is too narrow in such crystals, and leave out excitons, which lower a real edge and so take back much of that error, or reverse it. In our two tests, that gap lay 0.3 and 0.4 eV above the measured edge of absorption.", "Coordinates of k are in the reciprocal axes of the conventional cell.", "The remaining notes are on the crystal's structure and ground state.", "In a crystal of molecules, the gap in r²SCAN+rVV10 was typically 35 to 45% narrower than by G₀W₀ in our tests."], "structure": {"cell": {"a": 7.687, "b": 5.427, "c": 13.693, "beta": 94.34}, "sites": [["C", "2a", 0.0027, 0, 0.3649], ["C", "2a", 0.0267, 0.6839, 0.2284], ["C", "2a", 0.0735, 0.2705, 0.6862], ["C", "2a", 0.2636, 0.8415, 0.059], ["C", "2a", 0.3023, 0.2311, 0.4501], ["C", "2a", 0.3778, 0.326, 0.3574], ["C", "2a", 0.4182, 0.9149, 0.1288], ["C", "2a", 0.4467, 0.1917, 0.1329], ["C", "2a", 0.4561, 0.6943, 0.6658], ["H", "2a", 0.0297, 0.1394, 0.3103], ["H", "2a", 0.0214, 0.0069, 0.7999], ["H", "2a", 0.0783, 0.1196, 0.6328], ["H", "2a", 0.0868, 0.5798, 0.5856], ["H", "2a", 0.1657, 0.6682, 0.25], ["H", "2a", 0.2092, 0.3087, 0.7117], ["H", "2a", 0.2023, 0.3566, 0.4735], ["H", "2a", 0.2592, 0.643, 0.0466], ["H", "2a", 0.2659, 0.9322, 0.9878], ["H", "2a", 0.2788, 0.306, 0.2964], ["H", "2a", 0.3267, 0.2867, 0.149], ["H", "2a", 0.3499, 0.7384, 0.6109], ["H", "2a", 0.4033, 0.2162, 0.5107], ["H", "2a", 0.4009, 0.8427, 0.2021], ["H", "2a", 0.4033, 0.5238, 0.3652], ["H", "2a", 0.4821, 0.26, 0.062], ["H", "2a", 0.4629, 0.3261, 0.8938], ["H", "2a", 0.4742, 0.4943, 0.6653], ["Te", "2a", 0.0103, 0.9422, 0.1064], ["S", "2a", 0.2059, 0.9263, 0.4359], ["S", "2a", 0.3753, 0.7883, 0.7812]], "relaxed_in": "r²SCAN+rVV10", "starting_structure": "a measured one from the Crystallography Open Database"}, "values": {"refractive_index_at_long_wavelengths": 1.81, "electronic_permittivity": 3.28, "refractive_index_at_589_nm": 1.85, "refractive_index_at_589_nm_by_polarisation": {"along b": 1.81, "at 19° from a": 1.85, "at 14° from c": 1.88}, "birefringence_at_long_wavelengths": 0.057, "birefringence_at_589_nm": 0.064, "abbe_number": 29, "onset_of_direct_absorption_at_1_per_μm_eV": 4.16, "onset_above_band_gap_eV": 0.02, "onset_of_direct_absorption_at_10_per_μm_eV": 4.42, "direct_absorption_at_589_nm_per_μm": 0, "efficiency_of_an_ideal_solar_cell_0.5_μm_thick_by_direct_absorption_percent": 0.0}, "ground_state": {"method": "r²SCAN+rVV10", "program": "dft", "energy_above_hull_meV_per_atom": 97, "magnetic_order": "none"}, "notes_on_the_results": {"notes": ["Every transition is moved up by 0.75 eV, which makes the least direct gap 4.16 eV, as in HSE06. The band gap in HSE06 is 4.14 eV, and without phonons nothing is absorbed between the two.", "The transition across r²SCAN+rVV10's least direct gap, at a point near k = (0, 0.21, 0), is weak: its Kane energy 2|p|²/m is 0.25 eV, as a mean over polarisations. The first transition at that point whose mean Kane energy is 1 eV or more lies 2.09 eV higher.", "Some polarisation reaches 1 per μm at 4.16 eV, and at 4.50 eV all of them do, a spread of 0.34 eV. The first polarisation lies along b and the last at 4° from a, 90° apart.", "Up to 11 eV, the mean ε₂, smoothed by 0.1 eV, has 6 peaks, of which the lowest in energy and the most prominent are 1.1 at 4.5 eV, 2.3 at 6.5 eV, 2.4 at 7.1 eV and 3.5 at 8.0 eV."]}, "run_times": {"this_property": ["HSE06 single point with band energies (60 atoms, 12 k-points, bands at 8 k-points): 1.9 min on 16 vCPUs (Intel Xeon).", "r²SCAN+rVV10 single point with independent-particle optics (60 atoms, 36 k-points, 18-point k-mesh for the optics, 223 bands, k·p interpolation between the k-points): 73 s on 16 vCPUs (Intel Xeon).", "r²SCAN+rVV10 single point with independent-particle optics (60 atoms, 36 k-points, 1 k-point for the optics, 83 empty bands): 53 s on 16 vCPUs (Intel Xeon).", "Together these used 64 vCPU-minutes."]}}